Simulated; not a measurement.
{"formula": "Be2I3Cl", "space_group": "Cm", "property": "spin–orbit splittings at the band edges", "method": {"name": "r²SCAN with spin–orbit coupling", "program": "dft", "known_error": "In our tests on 11 semiconductors with no atom heavier than tellurium, r²SCAN's split-off energies were typically 5% under the measured ones (in Carrier and Wei, arXiv:cond-mat/0403409), while its gaps are usually too narrow, and its spin splittings have had only one test against measurement (Sakano et al., arXiv:1205.3005)."}, "notes": ["The bands, and so the gap, were made self-consistent with spin–orbit coupling, with no atom moved.", "Coordinates of k are in the reciprocal axes of the conventional cell.", "The remaining notes are on the crystal's structure and ground state.", "The gap of a halide in r²SCAN+rVV10 is typically 25 to 35% too narrow, by our tests.", "With spin–orbit coupling a gap in r²SCAN+rVV10 is usually too narrow, so it needn't be nearer the real one than the gap without."], "values": {"r²SCAN_gap_without_the_coupling_eV": 4.67, "r²SCAN_gap_with_the_coupling_eV": 4.52, "valence_top_at": "near k = (0.02, 0, −0.02)", "conduction_bottom_at": "near k = (1, 0.17, 0)", "valence_spin_splitting_meV": 11, "valence_spin_splitting_coefficient_α_eV_Å": 0.25, "conduction_spin_splitting_meV": 13}, "structure": {"cell": {"a": 12.636, "b": 5.789, "c": 5.901, "beta": 116.48}, "sites": [["Be", "4b", 0, 0.2386, 0], ["I", "2a", 0.1211, 0, 0.3602], ["I", "2a", 0.3755, 0, 0.094], ["I", "2a", 0.6159, 0, 0.8798], ["Cl", "2a", 0.9086, 0, 0.7325]], "relaxed_in": "r²SCAN+rVV10", "starting_structure": "a calculated one from the Open Quantum Materials Database"}, "ground_state": {"method": "r²SCAN+rVV10", "program": "dft", "energy_above_hull_meV_per_atom": 29, "magnetic_order": "none"}, "notes_on_the_results": {"notes": ["Without the coupling, neither edge is a threefold level that lies clear of the other bands, so no split-off energy is given.", "Spins at the valence edge: the band's two branches lie 11 meV apart. The edge lies 0.022 Å⁻¹ from Γ, where time reversal makes them meet, and 3.0 meV higher than the band there. Near Γ they part by 2αk, with a linear coefficient α of 0.25 eV Å roughly along [1 0 −3], 0.07 along [0 1 0], and next to nothing at right angles to both. The spins keep mostly to one axis, along [0 1 0]. Their component along it makes up 97% of their squared length, with each direction of k weighted by its splitting squared. But the spin–orbit field that splits the branches keeps less to one axis than the spins do, since they follow it more fully along some axes than along others. The field's share, which is the largest α² over the sum of α² along α's three principal axes, is 94%, and counts as the overall share. Rashba's pattern makes up 60% of the spins' squared length, with the same weights.", "Spins at the conduction edge: the band's two branches lie 13 meV apart. The edge lies 0.181 Å⁻¹ from the zone-boundary point k = (1, 0, 0), where time reversal makes them meet, and 79 meV lower than the band there. That is more than the splitting, so the edge has been moved by something else, and no linear coefficient describes it. Close to that point the band's branches part by 2αk, with α of 0.12 eV Å along [0 1 0] and next to nothing across it, which doesn't count as the edge's."]}, "run_times": {"this_property": ["r²SCAN single point, 2 runs (6 atoms): 9 s (48 k-points) and 22 s (200 k-points) on 4 vCPUs (Intel Xeon).", "r²SCAN single point with band energies, 3 runs (6 atoms, 48 k-points): from 12 s (bands at 15 k-points) to 19 s (bands at 108 k-points) on 4 vCPUs (Intel Xeon), summing to 48 s.", "r²SCAN+SOC single point with band energies (6 atoms, 48 k-points, with a search for the band edges over many further k-points): 25 s on 16 vCPUs (Intel Xeon).", "Together these used 12 vCPU-minutes."]}}